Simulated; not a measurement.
{"material": "amorphous SiO₂/largely crystalline HfO₂ with an oxide layer of 75% Dy and 25% Ge", "family": "dipole layers between amorphous silica and largely crystalline hafnia", "design": {"dopant": "Ge", "codopant": "Dy", "share": 75}, "added_cations_1e14_per_cm2": {"Dy": 5.44, "Ge": 1.81}, "method": "Learned potentials made this structure. NEP89 quenched the two films, and PET-MAD relaxed them, and then, with every mass set to 25 u, melted the middle of the stack at 5000 K, held it at 3200 K for 4.5 ps, cooled it to 1400 K in 9 ps and then to 100 K, and relaxed it. r²SCAN in our DFT code at 500 eV (PAW, Γ point, dipole correction) then relaxed it for up to 12 steps, towards 0.12 eV/Å. Atoms tagged 0 stayed where the potentials put them, and those tagged 2 moved as one body. The undoped stacks' and crystalline oxides' values were calculated beforehand in our DFT code, with the same PAW files. A threshold shift is the vacuum step of a blank, which is the same stack with a layer of HfO₂, less this stack's. The learned potential is poor for open 4f shells, so it melted Y in place of Dy, and only the DFT relaxation tells the two apart. There Dy is trivalent, with its 4f electrons held in the core, so their levels are left out of the gap.", "check_against_measurements": "This method missed its check: for six elements, differences between mean shifts were 0.32 V off, where 0.25 was allowed and predicting no change gives 0.44. That supports a large change's direction, and not its size. The other quantities are unchecked. Measured with Dy alone, in other stacks: about −0.25 V from a 1 nm cap, of which an unknown share reached the interface (Van Elshocht et al., Journal of Vacuum Science and Technology B 27, 209, 2009). No measured shift was compared for Ge.", "limits": "There is no silicon channel, gate metal or fixed charge, and the layer was put at the interface by hand. The potentials have no explicit long-range electrostatics. PET-MAD's energies favour large dipoles more than r²SCAN's do, so it probably exaggerates differences between layers. The slab's free faces can set its gap. The melt's height is fixed by an assumed volume for each oxide, which the added thickness mostly repeats.", "note": "This is one small glass. Its step scatters from glass to glass by 0.6 to 1.2 V, depending on the layer, so only the mean of many is a prediction. A state's shares are as our DFT code divides it among the atoms, and another division would give other shares.", "caution": "Some of these results are doubtful; see the notes after them.", "zero_of_the_shifts": "The blank only adds HfO₂ to HfO₂, which should shift nothing, yet its vacuum step lies 0.26 ± 0.05 V from that of the stack with no layer, for an unknown cause. So the zero of these shifts is unsure by about that much, and those from the blank were mostly more negative than the measured ones.", "threshold_shift_of_all_cells_V": {"mean": -0.312, "standard_error": 0.073, "cells": 125, "mean_from_the_stack_with_no_layer": -0.043}, "r2SCAN": {"vacuum_step_hafnia_less_silica_eV": 0.062, "slab_gap_eV": 3.979, "highest_filled_state_shares": {"Si": 0.0, "O": 0.95, "Hf": 0.02, "Ge": 0.01, "Dy": 0.02}, "lowest_empty_state_shares": {"Si": 0.25, "O": 0.68, "Hf": 0.01, "Ge": 0.02, "Dy": 0.04}, "threshold_shift_V": -1.59, "largest_force_left_eV_per_angstrom": 0.05, "dopants": {"Dy": {"effective_coordination_number": 5.04, "oxygen_bond_angstrom": 2.255, "share_of_its_oxygens_on_Si": 0.35, "share_of_its_oxygens_on_Hf": 0.58}, "Ge": {"effective_coordination_number": 3.93, "oxygen_bond_angstrom": 1.779, "share_of_its_oxygens_on_Si": 0.12, "share_of_its_oxygens_on_Hf": 0.5}}, "Si_O_Si_bridges": 43, "oxygens_on_one_Si": 10, "O_O_bonds": 0}, "structure_from_the_learned_potentials": {"cell_angstrom": [10.5, 10.5, 29.0], "elements": "Si O O O O O O O O O Si O Si O O Si Si Si O O O O Si O O O O O Si O O Si O O O Si Si O O O O O O O O Si O Si O O Si Si Si O Si Si Si Si O O Si O O Si O O O Si O O Si O O O Hf Hf Hf O O Hf Hf O O O O Hf O O O Hf O O Hf O O O Hf O O Hf Hf Hf O Hf O O O O Hf O Hf O O O Hf Hf O O O O Hf O Hf O Hf O O O O Hf O O O O O O O Hf O O O O Hf Hf O O O Ge Dy Dy Dy Ge O O O Dy Dy O O O Dy O O O O", "tags": "101111111000101100001001001001001111110001001000101111111000110011000111211211111111222211121212121221211221222221112122212122121222112111211222111111111111111111111", "positions_angstrom": [[6.555, 4.219, 11.568], [1.604, 3.578, 8.499], [9.097, 1.534, 9.507], [10.015, 3.746, 10.368], [5.565, 4.81, 10.406], [8.153, 9.627, 9.637], [7.428, 0.032, 12.051], [7.481, 3.108, 10.805], [5.603, 9.739, 10.453], [5.848, 6.997, 8.862], [1.526, 3.075, 6.966], [8.261, 9.441, 5.235], [8.978, 2.552, 10.739], [1.726, 1.472, 6.901], [9.493, 7.175, 12.271], [9.532, 8.282, 13.612], [8.939, 3.014, 5.881], [4.393, 4.19, 6.908], [9.164, 0.213, 7.358], [5.529, 4.785, 5.85], [3.68, 1.039, 10.187], [5.599, 0.946, 6.064], [9.341, 0.075, 5.74], [9.734, 9.805, 13.064], [7.541, 5.536, 7.419], [2.897, 3.779, 6.303], [3.167, 10.15, 16.446], [0.413, 10.182, 5.479], [8.28, 0.438, 8.679], [0.253, 7.617, 14.41], [4.138, 5.215, 8.141], [7.196, 8.347, 5.867], [1.45, 5.25, 10.721], [7.206, 8.064, 11.587], [1.13, 7.737, 9.769], [8.712, 0.588, 12.973], [1.658, 9.244, 9.342], [2.402, 2.305, 15.117], [1.435, 9.415, 7.719], [3.192, 10.084, 5.83], [8.231, 4.339, 5.178], [1.221, 0.064, 10.211], [5.116, 2.912, 7.604], [6.744, 0.899, 8.393], [8.355, 6.721, 9.683], [7.1, 5.345, 5.86], [7.702, 2.66, 6.905], [7.386, 6.855, 8.363], [3.188, 9.027, 9.844], [7.171, 6.848, 5.18], [1.112, 3.769, 10.045], [4.836, 5.856, 9.434], [2.279, 1.067, 11.075], [9.391, 1.798, 12.127], [4.307, 10.162, 9.638], [8.183, 6.796, 11.308], [7.112, 9.499, 10.853], [1.708, 10.411, 6.462], [7.702, 8.119, 7.397], [9.097, 1.572, 5.089], [9.415, 4.315, 15.8], [9.34, 5.649, 16.792], [4.488, 10.1, 8.059], [6.295, 1.896, 7.202], [2.129, 7.23, 12.182], [7.93, 0.944, 14.303], [5.653, 8.899, 5.885], [4.717, 10.113, 6.45], [10.487, 3.394, 6.392], [1.771, 2.617, 10.944], [2.126, 6.759, 10.627], [3.644, 6.555, 10.219], [4.646, 5.972, 23.91], [1.298, 7.446, 18.101], [3.155, 0.599, 14.567], [6.085, 9.475, 22.384], [10.454, 2.508, 18.317], [6.236, 8.888, 16.017], [3.5, 9.665, 19.486], [7.289, 0.552, 19.737], [2.551, 7.791, 19.638], [5.828, 1.136, 18.24], [6.701, 2.469, 20.334], [4.873, 2.923, 16.276], [2.205, 5.974, 23.859], [0.835, 2.474, 22.378], [9.897, 9.474, 23.91], [4.97, 0.725, 22.092], [9.76, 2.91, 16.557], [2.467, 4.323, 19.649], [9.074, 1.164, 18.942], [10.219, 7.724, 22.096], [5.062, 6.024, 18.57], [4.971, 7.723, 22.097], [1.086, 5.873, 20.207], [10.221, 4.225, 22.094], [9.971, 9.785, 18.729], [2.205, 2.474, 23.852], [3.982, 7.624, 18.059], [8.751, 4.222, 23.487], [6.088, 2.474, 22.389], [7.531, 4.322, 19.874], [9.897, 5.973, 23.91], [7.666, 7.841, 19.803], [6.248, 6.006, 20.27], [4.97, 4.222, 22.096], [2.246, 0.721, 21.896], [8.73, 6.062, 20.09], [0.836, 5.974, 22.384], [2.205, 9.477, 23.857], [3.498, 4.221, 23.484], [7.456, 2.476, 23.866], [7.498, 4.219, 21.903], [7.645, 9.626, 18.096], [10.183, 5.927, 18.664], [8.047, 8.248, 16.698], [7.498, 0.729, 21.903], [9.292, 3.941, 19.085], [7.497, 7.723, 21.902], [4.646, 9.473, 23.908], [3.499, 0.722, 23.482], [6.135, 4.121, 18.38], [6.085, 5.972, 22.386], [8.196, 8.218, 14.505], [3.5, 7.722, 23.486], [7.455, 9.477, 23.857], [6.173, 9.38, 20.241], [2.248, 4.225, 21.898], [1.042, 9.464, 20.175], [8.75, 7.723, 23.486], [9.899, 2.472, 23.907], [10.219, 0.723, 22.092], [9.279, 7.772, 18.471], [3.616, 2.428, 19.16], [4.646, 2.471, 23.911], [3.614, 6.03, 20.047], [1.05, 0.707, 18.244], [2.359, 0.734, 19.767], [7.456, 5.975, 23.859], [2.667, 6.106, 14.503], [8.776, 9.505, 20.334], [2.248, 7.723, 21.902], [0.835, 9.474, 22.382], [8.751, 0.723, 23.487], [3.679, 4.673, 17.897], [4.893, 7.816, 13.269], [6.772, 7.107, 17.981], [3.256, 7.557, 13.605], [2.509, 4.162, 16.012], [0.716, 5.786, 13.314], [6.239, 9.374, 13.976], [5.035, 2.725, 18.006], [0.34, 4.573, 14.96], [1.194, 2.567, 20.19], [5.873, 3.614, 12.853], [4.959, 9.598, 17.662], [6.47, 2.644, 14.678], [2.513, 0.68, 12.589], [5.08, 0.713, 14.3], [2.566, 9.0, 14.287], [1.467, 8.608, 16.207], [8.076, 4.112, 14.955], [1.186, 4.256, 18.026], [7.608, 5.443, 11.917], [9.95, 9.324, 16.66]]}, "structure_after_r2SCAN": {"cell_angstrom": [10.5, 10.5, 29.0], "elements": "Si O O O O O O O O O Si O Si O O Si Si Si O O O O Si O O O O O Si O O Si O O O Si Si O O O O O O O O Si O Si O O Si Si Si O Si Si Si Si O O Si O O Si O O O Si O O Si O O O Hf Hf Hf O O Hf Hf O O O O Hf O O O Hf O O Hf O O O Hf O O Hf Hf Hf O Hf O O O O Hf O Hf O O O Hf Hf O O O O Hf O Hf O Hf O O O O Hf O O O O O O O Hf O O O O Hf Hf O O O Ge Dy Dy Dy Ge O O O Dy Dy O O O Dy O O O O", "tags": "101111111000101100001001001001001111110001001000101111111000110011000111211211111111222211121212121221211221222221112122212122121222112111211222111111111111111111111", "positions_angstrom": [[6.493, 4.216, 11.538], [1.604, 3.578, 8.499], [9.079, 1.515, 9.536], [9.947, 3.757, 10.333], [5.551, 4.803, 10.346], [8.094, 9.602, 9.588], [7.41, 0.022, 11.982], [7.429, 3.108, 10.784], [5.519, 9.825, 10.481], [5.848, 6.997, 8.862], [1.526, 3.075, 6.966], [8.261, 9.441, 5.235], [8.925, 2.559, 10.75], [1.726, 1.472, 6.901], [9.374, 7.265, 12.209], [9.393, 8.331, 13.58], [8.939, 3.014, 5.881], [4.393, 4.19, 6.908], [9.164, 0.213, 7.358], [5.529, 4.785, 5.85], [3.519, 1.02, 10.129], [5.599, 0.946, 6.064], [9.341, 0.075, 5.74], [9.658, 9.866, 13.112], [7.541, 5.536, 7.419], [2.897, 3.779, 6.303], [2.939, 10.236, 16.374], [0.413, 10.182, 5.479], [8.28, 0.438, 8.679], [0.088, 7.618, 14.374], [4.138, 5.215, 8.141], [7.196, 8.347, 5.867], [1.425, 5.197, 10.697], [7.042, 8.05, 11.482], [1.1, 7.65, 9.668], [8.603, 0.623, 12.988], [1.602, 9.176, 9.322], [2.073, 2.238, 14.893], [1.435, 9.415, 7.719], [3.192, 10.084, 5.83], [8.231, 4.339, 5.178], [1.088, -0.031, 10.167], [5.116, 2.912, 7.604], [6.744, 0.899, 8.393], [8.351, 6.718, 9.672], [7.1, 5.345, 5.86], [7.702, 2.66, 6.905], [7.386, 6.855, 8.363], [3.136, 9.0, 9.82], [7.171, 6.848, 5.18], [1.048, 3.733, 10.032], [4.816, 5.873, 9.43], [2.123, 0.984, 11.026], [9.311, 1.839, 12.158], [4.223, 10.167, 9.627], [8.077, 6.816, 11.284], [7.04, 9.513, 10.794], [1.708, 10.411, 6.462], [7.702, 8.119, 7.397], [9.097, 1.572, 5.089], [9.143, 4.244, 15.578], [9.024, 5.561, 16.576], [4.488, 10.1, 8.059], [6.295, 1.896, 7.202], [1.982, 7.242, 12.111], [7.725, 0.954, 14.256], [5.653, 8.899, 5.885], [4.717, 10.113, 6.45], [10.487, 3.394, 6.392], [1.615, 2.531, 10.92], [2.076, 6.711, 10.589], [3.609, 6.54, 10.219], [4.263, 5.952, 23.677], [0.893, 7.454, 17.925], [2.973, 0.58, 14.484], [5.701, 9.455, 22.15], [10.11, 2.479, 18.115], [5.909, 8.912, 15.774], [3.136, 9.614, 19.313], [6.941, 0.561, 19.514], [2.166, 7.763, 19.454], [5.499, 1.138, 17.996], [6.308, 2.46, 20.096], [4.482, 2.897, 16.06], [1.821, 5.954, 23.626], [0.451, 2.454, 22.145], [9.513, 9.454, 23.677], [4.587, 0.705, 21.859], [9.462, 2.831, 16.328], [2.098, 4.297, 19.44], [8.744, 1.153, 18.781], [9.836, 7.704, 21.862], [4.672, 6.023, 18.347], [4.588, 7.703, 21.864], [0.717, 5.848, 19.976], [9.837, 4.205, 21.861], [9.608, 9.765, 18.526], [1.821, 2.454, 23.618], [3.546, 7.598, 17.806], [8.367, 4.202, 23.254], [5.704, 2.454, 22.155], [7.165, 4.3, 19.644], [9.513, 5.953, 23.677], [7.289, 7.807, 19.589], [5.877, 5.988, 20.027], [4.587, 4.203, 21.863], [1.862, 0.702, 21.663], [8.36, 6.036, 19.85], [0.452, 5.955, 22.151], [1.821, 9.458, 23.624], [3.115, 4.202, 23.251], [7.072, 2.457, 23.633], [7.115, 4.199, 21.67], [7.314, 9.704, 17.835], [9.813, 5.908, 18.43], [7.714, 8.309, 16.49], [7.114, 0.709, 21.67], [8.924, 3.906, 18.856], [7.114, 7.704, 21.669], [4.262, 9.453, 23.674], [3.115, 0.702, 23.248], [5.787, 4.119, 18.127], [5.701, 5.953, 22.153], [7.976, 8.239, 14.33], [3.116, 7.702, 23.252], [7.072, 9.457, 23.624], [5.798, 9.374, 19.96], [1.865, 4.205, 21.664], [0.669, 9.443, 19.962], [8.366, 7.703, 23.253], [9.515, 2.452, 23.674], [9.836, 0.703, 21.859], [8.87, 7.749, 18.223], [3.264, 2.394, 18.949], [4.262, 2.451, 23.677], [3.25, 6.017, 19.832], [0.703, 0.654, 18.012], [2.014, 0.699, 19.54], [7.072, 5.955, 23.626], [2.467, 5.969, 14.343], [8.391, 9.467, 20.108], [1.864, 7.703, 21.668], [0.452, 9.454, 22.149], [8.367, 0.703, 23.253], [3.336, 4.627, 17.709], [4.734, 7.674, 13.122], [6.327, 7.202, 17.767], [3.115, 7.451, 13.552], [2.217, 4.09, 15.815], [0.521, 5.81, 13.208], [5.986, 9.347, 13.75], [4.674, 2.711, 17.798], [0.08, 4.522, 14.77], [0.843, 2.536, 19.956], [5.711, 3.606, 12.752], [4.717, 9.51, 17.554], [6.204, 2.595, 14.575], [2.335, 0.519, 12.509], [4.879, 0.706, 14.084], [2.507, 8.889, 14.302], [1.238, 8.717, 16.155], [7.822, 4.059, 14.71], [0.844, 4.225, 17.809], [7.541, 5.449, 11.895], [9.638, 9.328, 16.462]]}, "notes_on_the_results": {"known_limit": "Where our DFT code holds a lanthanide's 4f shell in the core, it uses pslibrary's PAW files with an added f projector. That projector was set by agreement with VASP, so a repeat in VASP isn't wholly independent. "}, "run_times": ["melt and quench of 2 cells with the learned potential PET-MAD, 64 runs (165 atoms): 2,456 to 5,057 s each on 4 vCPUs (AMD EPYC, Intel Xeon).", "r²SCAN relaxation in our DFT code, 128 runs (165 atoms): 150 to 1,393 s each on 16 vCPUs (AMD EPYC, Intel Xeon).", "HSE06 single point in our DFT code, 3 runs (165 atoms): 461 to 1,679 s each on 16 vCPUs (AMD EPYC, Intel Xeon)."]}